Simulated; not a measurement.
{"formula": "RbTlBe2F8", "space_group": "C2/m", "property": "refractive index and optical absorption", "method": {"name": "r²SCAN by independent particles, moved to HSE06's gap, without excitons, local fields, phonons or spin–orbit coupling", "program": "dft", "known_error": "In our tests on 54 crystals with direct gaps over 1.2 eV, it missed the refractive index measured below the gap by 3% on average, while Abbe numbers were about a quarter too high, and absorption near the edge was often only half the measured."}, "notes": ["If p, d or f levels of Tl form a band edge, spin–orbit coupling mixes them, which can brighten a weak or forbidden transition, though not one that parity forbids, and can shrink the spread between polarisations.", "The onsets rest on HSE06's gap, which is too narrow in such halides, and leave out excitons, which lower a real edge and so take back part of that error. In our tests on five, that gap lay from 1.5 eV under the measured edge of absorption to 0.3 above it.", "Coordinates of k are in the reciprocal axes of the conventional cell.", "The remaining notes are on the crystal's structure and ground state.", "The gap of a halide in r²SCAN is typically 25 to 35% too narrow, by our tests."], "values": {"refractive_index_at_long_wavelengths": 1.43, "electronic_permittivity": 2.03, "refractive_index_at_589_nm": 1.44, "refractive_index_at_589_nm_by_polarisation": {"along b": 1.43, "along a": 1.43, "perpendicular to the ab plane": 1.45}, "birefringence_at_long_wavelengths": 0.02, "birefringence_at_589_nm": 0.021, "abbe_number": 59, "onset_of_direct_absorption_at_1_per_μm_eV": 5.39, "onset_above_band_gap_eV": 0.11, "onset_of_direct_absorption_at_10_per_μm_eV": 6.03, "direct_absorption_at_589_nm_per_μm": 0, "efficiency_of_an_ideal_solar_cell_0.5_μm_thick_by_direct_absorption_percent": 0.0}, "structure": {"cell": {"a": 8.143, "b": 5.425, "c": 8.383, "beta": 95.51}, "sites": [["Rb", "2a", 0, 0, 0], ["Tl", "2c", 0, 0, 0.5], ["Be", "4i", 0.385, 0, 0.7109], ["F", "4i", 0.2653, 0, 0.5507], ["F", "4i", 0.3111, 0, 0.8649], ["F", "8j", 0.0034, 0.2647, 0.3057]], "relaxed_in": "r²SCAN", "starting_structure": "a calculated one from the Alexandria database"}, "ground_state": {"method": "r²SCAN", "program": "dft", "energy_above_hull_meV_per_atom": 40, "magnetic_order": "none"}, "notes_on_the_results": {"notes": ["Every transition is moved up by 1.46 eV, which makes the least direct gap 5.34 eV, as in HSE06. The band gap in HSE06 is 5.28 eV, and without phonons nothing is absorbed between the two.", "The transition across r²SCAN's least direct gap, at a point near k = (0.04, 0, −0.17), is weak: its Kane energy 2|p|²/m is 0.07 eV, as a mean over polarisations. The first transition at that point whose mean Kane energy is 1 eV or more lies 1.56 eV higher.", "Some polarisation reaches 1 per μm at 5.35 eV, and at 5.59 eV all of them do, a spread of 0.24 eV. The first polarisation lies along b and the last at 43° from c, 90° apart.", "Up to 12 eV, the mean ε₂, smoothed by 0.1 eV, has peaks of 0.57 at 6.1 eV, 1.2 at 7.1 eV and 1.0 at 9.7 eV."]}, "run_times": {"this_property": ["HSE06 single point with band energies (12 atoms, 30 k-points, bands at 6 k-points): 18 s on 16 vCPUs (Intel Xeon).", "r²SCAN single point with independent-particle optics (12 atoms, 96 k-points, 48-point k-mesh for the optics, 80 bands, k·p interpolation between the k-points): 43 s on 4 vCPUs (Intel Xeon).", "r²SCAN single point with independent-particle optics (12 atoms, 96 k-points, 1 k-point for the optics, 23 empty bands): 17 s on 4 vCPUs (Intel Xeon).", "Together these used 8.8 vCPU-minutes."]}}